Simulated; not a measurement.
{"material": "amorphous SiO₂/largely crystalline HfO₂ with an oxide layer of 75% Ga and 25% Mo", "family": "dipole layers between amorphous silica and largely crystalline hafnia", "design": {"dopant": "Mo", "codopant": "Ga", "share": 75}, "added_cations_1e14_per_cm2": {"Ga": 5.44, "Mo": 1.81}, "method": "Learned potentials made this structure. NEP89 quenched the two films, and PET-MAD relaxed them, and then, with every mass set to 25 u, melted the middle of the stack at 5000 K, held it at 3200 K for 4.5 ps, cooled it to 1400 K in 9 ps and then to 100 K, and relaxed it. r²SCAN at 500 eV (PAW, Γ point, dipole correction) then relaxed it for up to 12 steps, towards 0.12 eV/Å. Atoms tagged 0 stayed where the potentials put them, and those tagged 2 moved as one body. The undoped stacks' and crystalline oxides' values were calculated beforehand in the DFT code, with the same PAW files. A threshold shift is the vacuum step of a blank, which is the same stack with a layer of HfO₂, less this stack's.", "check_against_measurements": "This method missed its check: for six elements, differences between mean shifts were 0.32 V off, where 0.25 was allowed and predicting no change gives 0.44. That supports a large change's direction, and not its size. The other quantities are unchecked. No measured shift was compared for Ga. No measured shift was compared for Mo.", "limits": "There is no silicon channel, gate metal or fixed charge, and the layer was put at the interface by hand. The potentials have no explicit long-range electrostatics. PET-MAD's energies favour large dipoles more than r²SCAN's do, so it probably exaggerates differences between layers. The slab's free faces can set its gap. The melt's height is fixed by an assumed volume for each oxide, which the added thickness mostly repeats.", "note": "This is one small glass. Its step scatters from glass to glass by 0.6 to 1.2 V, depending on the layer, so only the mean of many is a prediction. A state's shares are as the DFT code divides it among the atoms, and another division would give other shares.", "zero_of_the_shifts": "The blank only adds HfO₂ to HfO₂, which should shift nothing, yet its vacuum step lies 0.26 ± 0.05 V from that of the stack with no layer, for an unknown cause. So the zero of these shifts is unsure by about that much, and those from the blank were mostly more negative than the measured ones.", "threshold_shift_of_all_cells_V": {"mean": 0.204, "standard_error": 0.068, "cells": 126, "mean_from_the_stack_with_no_layer": 0.467}, "r2SCAN": {"vacuum_step_hafnia_less_silica_eV": -3.24, "slab_gap_eV": 2.74, "highest_filled_state_shares": {"O": 0.95, "Si": 0.02, "Hf": 0.0, "Ga": 0.03, "Mo": 0.0}, "lowest_empty_state_shares": {"O": 0.42, "Si": 0.01, "Hf": 0.0, "Ga": 0.01, "Mo": 0.55}, "threshold_shift_V": 1.411, "largest_force_left_eV_per_angstrom": 0.25, "dopants": {"Ga": {"effective_coordination_number": 3.87, "oxygen_bond_angstrom": 1.847, "share_of_its_oxygens_on_Si": 0.48, "share_of_its_oxygens_on_Hf": 0.48}, "Mo": {"effective_coordination_number": 3.69, "oxygen_bond_angstrom": 1.759, "share_of_its_oxygens_on_Si": 0.25, "share_of_its_oxygens_on_Hf": 0.25}}, "Si_O_Si_bridges": 40, "oxygens_on_one_Si": 16, "O_O_bonds": 0}, "structure_from_the_learned_potentials": {"cell_angstrom": [10.5, 10.5, 29.0], "elements": "O O Si O O Si O O O O Si Si O Si O O Si Si Si O Si O O O Si Si O O O O Si Si O O O O Si O O O O O Si O Si Si O Si O O O O Si O O O O O O O O Si O Si Si Si O O Si O O O O O Hf O O O O O O Hf Hf Hf Hf O Hf Hf O O O O O O O Hf O Hf O O O O O O Hf O Hf Hf O O Hf O Hf O O O O O Hf Hf Hf O O Hf O O O Hf O O O Hf Hf O O Hf O O O O Hf Hf O O O O O O O Ga Mo O Ga O O O Ga O Ga O Mo O Ga O O O Ga", "tags": "10011100110111100111001010010100011010000001010000110001011001111111010121122121211112211111222221211221122211222122111111112222111221221211222211111111111111111111111", "positions_angstrom": [[0.343, 3.499, 11.25], [4.109, 6.675, 7.285], [1.584, 4.051, 7.809], [0.478, 7.947, 13.243], [6.536, 6.186, 11.235], [0.954, 4.923, 10.822], [2.352, 7.379, 5.532], [8.678, 5.124, 7.426], [3.921, 1.939, 9.91], [8.779, 3.74, 9.533], [1.629, 8.667, 6.253], [9.987, 6.754, 12.631], [6.25, 9.253, 12.017], [1.459, 8.975, 9.397], [6.327, 1.331, 10.931], [1.655, 8.47, 7.879], [7.398, 9.168, 8.342], [6.211, 10.223, 10.77], [9.33, 2.986, 10.876], [4.335, 1.86, 12.456], [3.836, 0.393, 6.11], [2.869, 3.189, 7.341], [9.558, 10.071, 12.494], [0.127, 3.354, 7.644], [2.98, 6.777, 11.132], [7.943, 5.652, 6.062], [7.91, 9.407, 5.242], [10.376, 6.143, 11.125], [6.96, 10.434, 7.421], [2.103, 7.842, 10.353], [5.672, 6.67, 7.705], [6.789, 10.482, 5.801], [5.194, 10.15, 5.56], [2.288, 10.363, 9.587], [7.611, 9.738, 9.872], [5.534, 3.272, 6.467], [0.31, 9.62, 13.405], [0.074, 8.82, 5.765], [6.182, 8.06, 8.401], [6.534, 6.389, 6.374], [7.602, 4.289, 5.189], [2.514, 9.981, 5.858], [3.943, 3.288, 6.111], [4.876, 9.968, 9.882], [9.007, 8.393, 5.967], [9.144, 4.0, 13.63], [3.984, 0.674, 7.716], [2.973, 6.073, 6.279], [8.116, 2.613, 7.092], [3.692, 1.853, 5.356], [2.123, 5.357, 16.114], [1.584, 4.626, 9.351], [9.042, 3.619, 7.94], [3.614, 4.779, 5.457], [7.008, 1.477, 5.156], [4.174, 6.241, 10.238], [8.846, 6.849, 5.415], [2.21, 5.476, 11.709], [1.245, 7.3, 17.705], [8.65, 8.45, 7.566], [5.913, 5.393, 8.673], [3.741, 0.474, 9.277], [8.519, 3.459, 12.212], [2.45, 6.781, 16.726], [4.991, 2.312, 11.084], [5.555, 5.374, 10.282], [3.092, 7.665, 15.47], [5.388, 3.859, 10.838], [7.038, 2.917, 5.926], [9.339, 1.482, 10.393], [1.665, 5.462, 7.03], [7.89, 4.256, 14.638], [0.397, 5.909, 23.837], [10.012, 5.389, 13.551], [2.227, 4.048, 19.73], [8.037, 7.65, 21.829], [5.317, 0.655, 22.024], [6.871, 0.558, 14.208], [8.082, 2.398, 23.783], [6.68, 5.906, 19.956], [0.392, 2.409, 23.842], [5.379, 9.631, 18.577], [7.293, 3.804, 16.406], [7.835, 4.28, 19.752], [2.645, 7.54, 19.68], [0.39, 9.412, 23.844], [6.79, 4.15, 23.41], [7.749, 7.636, 19.717], [6.154, 7.723, 18.367], [6.316, 0.989, 18.759], [5.85, 7.438, 14.034], [1.448, 9.378, 19.404], [8.037, 4.147, 21.825], [8.082, 9.395, 23.789], [5.316, 4.155, 22.02], [1.539, 7.66, 23.415], [0.067, 0.657, 22.026], [2.549, 0.602, 19.742], [2.787, 7.666, 21.828], [0.746, 2.028, 16.568], [8.667, 2.125, 16.547], [8.037, 0.646, 21.83], [5.316, 7.658, 22.022], [3.687, 4.318, 18.467], [1.97, 3.378, 15.664], [0.065, 7.659, 22.028], [4.201, 2.405, 22.31], [6.788, 7.65, 23.413], [3.945, 9.29, 20.113], [5.903, 2.253, 16.287], [1.537, 0.66, 23.418], [8.086, 5.894, 23.784], [9.453, 2.404, 22.312], [8.894, 2.441, 20.026], [5.64, 2.403, 23.837], [2.833, 9.411, 23.788], [3.8, 2.339, 20.128], [6.213, 3.698, 18.724], [5.25, 5.784, 18.454], [10.052, 2.541, 18.066], [4.667, 2.443, 18.136], [3.793, 0.502, 18.198], [9.541, 0.405, 18.344], [8.021, 0.531, 19.734], [2.788, 4.158, 21.824], [2.838, 5.91, 23.779], [2.835, 2.413, 23.786], [9.455, 5.904, 22.311], [0.65, 4.317, 18.362], [6.772, 9.422, 20.041], [4.028, 6.139, 20.237], [9.451, 9.406, 22.315], [6.786, 0.65, 23.415], [4.112, 5.329, 14.081], [5.644, 5.903, 23.834], [4.205, 5.906, 22.306], [5.999, 5.291, 16.692], [0.067, 4.154, 22.026], [9.207, 9.326, 20.261], [1.412, 6.002, 20.013], [1.542, 4.157, 23.413], [4.2, 9.407, 22.313], [5.64, 9.403, 23.841], [2.788, 0.664, 21.831], [9.325, 7.639, 18.333], [10.13, 2.901, 14.298], [8.559, 7.428, 12.691], [5.856, 9.838, 16.561], [8.688, 4.264, 17.912], [2.891, 1.128, 13.278], [4.154, 6.997, 14.085], [3.646, 7.065, 17.864], [9.895, 1.386, 15.3], [2.269, 2.655, 13.967], [1.266, 2.139, 19.456], [9.199, 5.846, 20.141], [6.855, 7.574, 12.329], [4.063, 0.34, 14.626], [10.494, 6.079, 18.689], [10.39, 10.194, 14.905], [5.642, 0.642, 15.347], [3.551, 7.57, 12.477], [10.276, 9.218, 18.674], [10.418, 9.201, 9.698], [1.727, 10.29, 12.935], [3.426, 2.624, 16.63], [9.463, 10.265, 10.746]]}, "structure_after_r2SCAN": {"cell_angstrom": [10.5, 10.5, 29.0], "elements": "O O Si O O Si O O O O Si Si O Si O O Si Si Si O Si O O O Si Si O O O O Si Si O O O O Si O O O O O Si O Si Si O Si O O O O Si O O O O O O O O Si O Si Si Si O O Si O O O O O Hf O O O O O O Hf Hf Hf Hf O Hf Hf O O O O O O O Hf O Hf O O O O O O Hf O Hf Hf O O Hf O Hf O O O O O Hf Hf Hf O O Hf O O O Hf O O O Hf Hf O O Hf O O O O Hf Hf O O O O O O O Ga Mo O Ga O O O Ga O Ga O Mo O Ga O O O Ga", "tags": "10011100110111100111001010010100011010000001010000110001011001111111010121122121211112211111222221211221122211222122111111112222111221221211222211111111111111111111111", "positions_angstrom": [[0.357, 3.357, 11.212], [4.109, 6.675, 7.285], [1.584, 4.051, 7.809], [0.597, 7.654, 13.207], [6.634, 6.11, 11.226], [0.94, 4.804, 10.818], [2.352, 7.379, 5.532], [8.678, 5.124, 7.426], [3.986, 1.857, 9.954], [8.778, 3.663, 9.538], [1.629, 8.667, 6.253], [9.992, 6.523, 12.687], [6.31, 9.133, 12.041], [1.524, 8.892, 9.42], [6.34, 1.226, 11.078], [1.655, 8.47, 7.879], [7.398, 9.168, 8.342], [6.261, 10.131, 10.808], [9.328, 2.873, 10.857], [4.293, 1.938, 12.517], [3.836, 0.393, 6.11], [2.869, 3.189, 7.341], [9.806, 9.903, 12.513], [0.127, 3.354, 7.644], [2.973, 6.646, 11.19], [7.943, 5.652, 6.062], [7.91, 9.407, 5.242], [10.318, 5.965, 11.157], [6.96, 10.434, 7.421], [2.157, 7.726, 10.361], [5.672, 6.67, 7.705], [6.789, 10.482, 5.801], [5.194, 10.15, 5.56], [2.37, 10.268, 9.633], [7.644, 9.687, 9.89], [5.534, 3.272, 6.467], [0.569, 9.319, 13.335], [0.074, 8.82, 5.765], [6.182, 8.06, 8.401], [6.534, 6.389, 6.374], [7.602, 4.289, 5.189], [2.514, 9.981, 5.858], [3.943, 3.288, 6.111], [4.95, 9.92, 9.882], [9.007, 8.393, 5.967], [9.236, 3.699, 13.644], [3.984, 0.674, 7.716], [2.973, 6.073, 6.279], [8.116, 2.613, 7.092], [3.692, 1.853, 5.356], [2.466, 4.642, 16.308], [1.595, 4.591, 9.356], [9.042, 3.619, 7.94], [3.614, 4.779, 5.457], [7.008, 1.477, 5.156], [4.218, 6.136, 10.359], [8.846, 6.849, 5.415], [2.178, 5.345, 11.73], [1.398, 6.454, 17.946], [8.65, 8.45, 7.566], [5.913, 5.393, 8.673], [3.8, 0.414, 9.28], [8.536, 3.304, 12.22], [2.632, 6.083, 16.918], [5.034, 2.254, 11.133], [5.618, 5.31, 10.292], [3.163, 7.095, 15.73], [5.484, 3.78, 10.834], [7.038, 2.917, 5.926], [9.312, 1.36, 10.404], [1.665, 5.462, 7.03], [8.039, 3.793, 14.771], [0.384, 4.964, 24.072], [10.009, 5.143, 13.601], [2.334, 3.209, 19.924], [8.025, 6.705, 22.063], [5.304, -0.29, 22.258], [7.167, -0.464, 14.673], [8.069, 1.454, 24.017], [6.716, 5.015, 20.191], [0.379, 1.464, 24.077], [5.399, 8.654, 18.766], [7.555, 2.978, 16.431], [7.859, 3.345, 19.994], [2.673, 6.658, 19.891], [0.377, 8.467, 24.078], [6.777, 3.205, 23.645], [7.801, 6.71, 19.919], [6.263, 6.777, 18.542], [6.388, 0.041, 18.949], [5.85, 7.242, 14.073], [1.473, 8.49, 19.669], [8.025, 3.203, 22.059], [8.069, 8.45, 24.023], [5.304, 3.21, 22.255], [1.527, 6.715, 23.649], [0.054, -0.288, 22.261], [2.558, -0.265, 19.987], [2.774, 6.721, 22.062], [1.004, 1.526, 16.732], [9.018, 1.453, 16.496], [8.024, -0.298, 22.065], [5.304, 6.713, 22.257], [3.643, 3.303, 18.462], [2.541, 2.624, 16.104], [0.052, 6.715, 22.262], [4.189, 1.461, 22.544], [6.775, 6.706, 23.648], [3.994, 8.315, 20.365], [6.319, 1.372, 16.534], [1.525, -0.285, 23.652], [8.074, 4.949, 24.018], [9.44, 1.459, 22.546], [8.926, 1.513, 20.281], [5.628, 1.458, 24.072], [2.82, 8.466, 24.022], [3.829, 1.452, 20.38], [6.125, 2.783, 19.274], [5.298, 4.842, 18.699], [10.155, 1.696, 18.179], [4.86, 1.448, 18.397], [3.84, -0.417, 18.533], [9.594, -0.449, 18.532], [8.082, -0.375, 19.95], [2.775, 3.213, 22.059], [2.825, 4.965, 24.013], [2.822, 1.468, 24.02], [9.442, 4.959, 22.546], [0.684, 3.486, 18.632], [6.826, 8.495, 20.209], [3.951, 5.032, 20.427], [9.438, 8.462, 22.549], [6.774, -0.295, 23.649], [4.23, 5.053, 14.057], [5.631, 4.959, 24.069], [4.192, 4.962, 22.54], [6.117, 4.213, 17.055], [0.054, 3.21, 22.261], [9.254, 8.431, 20.483], [1.425, 5.151, 20.274], [1.53, 3.212, 23.647], [4.188, 8.462, 22.547], [5.627, 8.458, 24.075], [2.775, -0.281, 22.065], [9.417, 6.748, 18.564], [10.217, 2.527, 14.15], [8.598, 7.264, 12.86], [5.612, 9.006, 16.747], [8.692, 3.29, 18.158], [3.133, 0.763, 13.281], [4.181, 6.716, 14.159], [3.793, 6.289, 18.126], [10.342, 1.059, 15.166], [2.352, 1.981, 14.374], [1.345, 1.275, 19.611], [9.219, 4.942, 20.376], [6.918, 7.457, 12.37], [4.453, -0.194, 14.378], [10.558, 5.224, 18.944], [10.806, 9.858, 14.87], [5.776, -0.153, 15.542], [3.496, 7.358, 12.615], [10.318, 8.355, 18.894], [10.486, 9.095, 9.752], [2.003, 9.927, 12.824], [3.927, 1.407, 16.68], [9.54, 10.166, 10.783]]}, "run_times": ["melt and quench of 2 cells with the learned potential PET-MAD, 64 runs (167 atoms): 2,276 to 6,122 s each on 4 vCPUs (AMD EPYC, Intel Xeon).", "r²SCAN relaxation, 128 runs (167 atoms): 87 to 890 s each on 16 vCPUs (AMD EPYC, Intel Xeon).", "HSE06 single point, 4 runs (167 atoms): 673 to 1,024 s each on 16 vCPUs (AMD EPYC, Intel Xeon)."]}